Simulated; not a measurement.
{"formula": "Nb2Se9", "space_group": "P-1", "property": "effective masses", "method": {"name": "r²SCAN+rVV10 without spin–orbit coupling or phonons, as the bare bands' conductivity masses, averaged over each edge's carriers at 300 K", "program": "The DFT code and BoltzTraP2 26.3.1"}, "notes": ["A carrier's mass is the harmonic mean over directions.", "The distance to the next band is the least at one k-point, among the states within 0.1 eV of the edge.", "Coordinates of k are in the reciprocal axes of the conventional cell."], "caution": "Some of these results are doubtful; see the notes after them.", "values": {"electron_mass_mₑ": 1.3, "electron_masses_by_direction_mₑ": {"at 11° from a": 0.61, "at 12° from the normal to the ac plane": 2.4, "at 4° from the normal to the ab plane": 5.0}, "electron_density_of_states_mass_mₑ": 2.8, "effective_density_of_conduction_states_at_300_K_per_cm3": 1.2e+20, "conduction_bottom_at": "near k = (0.4, −0.54, 0.38)", "distance_to_the_next_conduction_band_eV": 0.0, "hole_mass_mₑ": 3.9, "hole_masses_by_direction_mₑ": {"at 40° from the normal to the ab plane": 2.1, "at 41° from a": 6.1, "at 48° from b": 7.4}, "hole_density_of_states_mass_mₑ": 4.7, "effective_density_of_valence_states_at_300_K_per_cm3": 2.5e+20, "valence_top_at": "zone-boundary point k = (0, 0.5, −0.5)", "distance_to_the_next_valence_band_eV": 0.01}, "structure": {"cell": {"a": 8.212, "b": 8.351, "c": 8.464, "alpha": 98.82, "beta": 94.64, "gamma": 91.97}, "sites": [["Nb", "2i", 0.0838, 0.1375, 0.1023], ["Nb", "2i", 0.411, 0.4022, 0.3626], ["Se", "2i", 0.0514, 0.5936, 0.7794], ["Se", "2i", 0.0756, 0.8405, 0.1748], ["Se", "2i", 0.1088, 0.2879, 0.4146], ["Se", "2i", 0.1668, 0.0257, 0.8105], ["Se", "2i", 0.2306, 0.4264, 0.0884], ["Se", "2i", 0.3111, 0.6824, 0.5044], ["Se", "2i", 0.4046, 0.0953, 0.1914], ["Se", "2i", 0.4643, 0.304, 0.6446], ["Se", "2i", 0.4732, 0.6891, 0.9169]], "relaxed_in": "r²SCAN+rVV10", "starting_structure": "a calculated one from the Materials Project"}, "ground_state": {"method": "r²SCAN+rVV10", "program": "dft", "energy_above_hull_meV_per_atom": 0, "magnetic_order": "none"}, "notes_on_the_results": {"notes": ["The remaining notes are on the crystal's structure and ground state.", "At its size, the gap in r²SCAN+rVV10 is typically 20 to 40% too narrow, by our tests, and can be under half the real one."], "on_the_method": {"known_error": "We have no test on bands as narrow as its holes', whose masses depend strongly on the functional, and whose real carriers often hop as small polarons, while in our tests the electrons' masses of 12 semiconductors were 8% off HSE06's."}}, "run_times": {"this_property": ["r²SCAN+rVV10 single point with band energies, 7 runs (22 atoms, 48 k-points): from 32 s (bands at 50 k-points) to 3.0 min (bands at 286 k-points) on 16 vCPUs, summing to 10 min.", "BoltzTraP2, band interpolation and Boltzmann transport (22 atoms, 5 bands, 659 irreducible k-points): 18 s on 4 vCPUs (Intel Xeon).", "Together these used 2.7 vCPU-hours."]}}